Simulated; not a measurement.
{"reaction": "TaEt5 + NH3 → TaEt4(NH2) + C2H6", "what": "Exchange of Et in pentaethyltantalum with NH3, in the gas", "ligands": {"Et": "ethyl", "NH2": "amido"}, "about": "Each species is calculated as one uncharged molecule in vacuum, in its lowest form found, whatever its form in a real solid, liquid or vapour. Molecules are chosen to fill series, and some have never been made.", "series": ["Exchange of X in TaX5 with NH3, in the gas", "Exchange of Et in TaEt5 with a co-reactant, in the gas"], "method": {"program": "The DFT code, in Gaussian basis sets, with all electrons and scalar relativity (X2C).", "structures": "Shapes, conformers and spins were searched with the learned potential OrbMol-v2. The lowest few of each spin were then relaxed in PBE0-D3(BJ), which also gave the harmonic vibrations. That used x2c-TZVPPall on C and H, and the energies' basis on other atoms.", "energies": "Single points on those structures, each with a search for lower electronic states, in x2c-TZVPPall (quadruple zeta from K on) with added diffuse functions, and with no counterpoise correction. Open shells are unrestricted, and so is a singlet where that lowers it. Each species has the spin that is lowest in ωB97M-V, which is the main method. ωB97M(2) is a double hybrid.", "CCSD(T)": "On restricted Hartree–Fock orbitals, in x2c-TZVPPall, plus MP2's change on going to x2c-QZVPPall with added diffuse functions. Hf to Hg instead have cc-pwCVTZ-PP and cc-pwCVQZ-PP, with core potentials. The valence is correlated, with any shells just under it, and the rest is frozen. It isn't extrapolated to a complete basis.", "thermal_terms": "An ideal gas at 1 bar, of rigid rotors with PBE0-D3(BJ)'s unscaled harmonic vibrations. The entropy of modes under about 100 cm⁻¹ is damped by Grimme's formula. Only one conformer counts, so entropies and free energies of floppy molecules are rough. All the methods share these terms, and the spin–orbit shift.", "charges_and_bond_orders": "Intrinsic charges and spin populations come from the DFT code's own form of intrinsic atomic orbitals, and bond orders are Wiberg–Mayer indices in similar orbitals.", "spin_orbit_coupling": "Its shift is that of self-consistent two-component PBE0, in a triple-zeta basis with spin–orbit core potentials on heavy atoms. A light degenerate radical has its first-order lowering instead, and a free F, Cl or Br atom has its hydride's shift plus that lowering (an atom's from the DFT code's built-in PBE atom)."}, "check_against_measurements": "This reaction counts as unchecked, as the check had too few cases like it. On 30 measured exchange enthalpies (nearly all the mean, per ligand, of replacing all of a centre's halides, methyls or hydrides with HF or water), ωB97M-V is off by a mean of 5 kJ/mol (11%), and passes the marks that were set beforehand.", "check_of_the_search": "Of 139 random reactions that were searched again, with 2.5 times the effort and other random starts, 0 of 263 species and 2 of 32 saddles came out over 4 kJ/mol lower. The largest fall in a barrier was 41 kJ/mol (13%). The reaction enthalpies moved by a mean of 0.1 kJ/mol (0.04%). That leaves out 1 whose repeat hadn't ended.", "products_less_reactants": {"enthalpy_at_298_K_kJ_per_mol": {"ωB97M-V": -109.7, "PBE0-D3(BJ)": -110.3, "r²SCAN-D4": -116.3, "ωB97M(2)": -108.5, "CCSD(T)": -112.2}, "agreement": "The 5 values agree on its sign. They span 8 kJ/mol, or 7% of ωB97M-V's.", "its_parts_kJ_per_mol": {"ωB97M-V electronic energy": -110.2, "spin–orbit shift": -0.2, "PBE0-D3(BJ) zero-point energy": 0.8, "heating to 298 K": -0.1}, "PBE0-D3(BJ)_entropy_at_298_K_J_per_mol_K": 27, "ωB97M-V_Gibbs_energy_at_1_bar_kJ_per_mol": {"298 K": -118, "500 K": -121, "700 K": -124}, "D3(BJ)_dispersion's_part_of_PBE0's_value_kJ_per_mol": 11.4}, "barrier": {"path": "One step, in the reactant's spin, in which one molecule of the co-reactant binds to the centre, and passes a hydrogen to the leaving ligand's donor atom. No other mechanism was searched, and one may be faster. Any complex of the two reactants isn't calculated here. Where a Lewis acid meets a base such as NH3 or H2O, the barrier from their complex can be higher by 100 kJ/mol or more.", "search": "It's the lowest found in 48 tries with the learned potential OrbMol-v2, refined in PBE0-D3(BJ). Only the potential's own saddle, which lies close by, was followed downhill to both sides.", "check_against_measurements": "This kind of step is unchecked, as the check had no such case. A check on 9 measured activation energies (of β-hydride elimination from alkyls of B, Al and Ga, and of the decay of SiH4, Si2H6 and GeH4) missed its marks, as only 5 gave a saddle in PBE0. With ωB97M-V added for such saddles, 9 of the same cases give one, and ωB97M-V is off by a mean of 10 kJ/mol (6.3%), and most on Si2H6, whose saddle lies under its products. Its changes between like molecules are 83% off, and too few are clear for a verdict.", "from_the_separate_reactants_to_the_saddle_without_tunnelling": {"enthalpy_at_298_K_kJ_per_mol": {"ωB97M-V": 39.9, "PBE0-D3(BJ)": 30.6, "r²SCAN-D4": 29.5, "ωB97M(2)": 42.0, "CCSD(T)": 39.3}, "agreement": "The 5 values agree on its sign. They span 13 kJ/mol, or 31% of ωB97M-V's.", "its_parts_kJ_per_mol": {"ωB97M-V electronic energy": 45.0, "spin–orbit shift": 0.1, "PBE0-D3(BJ) zero-point energy": -1.5, "heating to 298 K": -3.7}, "PBE0-D3(BJ)_entropy_at_298_K_J_per_mol_K": -150, "ωB97M-V_Gibbs_energy_at_1_bar_kJ_per_mol": {"298 K": 85, "500 K": 116, "700 K": 147}, "D3(BJ)_dispersion's_part_of_PBE0's_value_kJ_per_mol": -11.8}, "saddle_in_PBE0-D3(BJ)": {"imaginary_wavenumber_cm⁻¹": 1318, "breaking": [{"bond": "N–H", "length_Å": 1.291, "order": 0.44}, {"bond": "Ta–C", "length_Å": 2.478, "order": 0.39}], "forming": [{"bond": "C–H", "length_Å": 1.412, "order": 0.38}, {"bond": "Ta–N", "length_Å": 2.186, "order": 0.57}], "moving_hydrogen's_intrinsic_charge_e": 0.25, "centre's_intrinsic_charge_e": 1.51, "atoms_Å": "Ta 0.000 0.000 0.000; C 1.551 0.412 2.788; C 0.742 1.116 1.709; H 1.003 -0.433 3.211; H 1.814 1.078 3.615; H 2.487 0.017 2.388; H -0.156 1.581 2.149; H 1.318 1.950 1.290; C 0.450 -2.580 -1.884; C 0.262 -2.142 -0.439; H 0.548 -3.667 -1.973; H 1.339 -2.141 -2.339; H -0.403 -2.292 -2.505; H 1.142 -2.412 0.164; H -0.565 -2.717 -0.013; C 3.151 -0.743 -0.570; C 1.942 0.092 -0.954; H 3.386 -0.647 0.493; H 4.048 -0.447 -1.123; H 2.986 -1.803 -0.768; H 2.183 1.160 -0.842; H 1.717 -0.031 -2.023; C -0.810 1.706 -2.680; C -0.632 1.719 -1.169; H 0.082 1.322 -3.183; H -1.650 1.078 -2.982; H -0.998 2.706 -3.082; H -1.535 2.112 -0.681; H 0.165 2.430 -0.902; C -3.129 -1.885 -0.656; C -2.266 -0.633 -0.778; H -2.533 -2.795 -0.746; H -3.644 -1.928 0.308; H -3.896 -1.922 -1.434; H -1.744 -0.662 -1.740; H -2.894 0.261 -0.799; N -1.129 -0.912 1.635; H -1.816 -0.740 0.556; H -1.132 -1.900 1.833; H -1.296 -0.381 2.477"}}, "rates": {"method": "Transition-state theory for this one path, with no tunnelling or recrossing, for a free precursor molecule in 100 Pa of the co-reactant. It's capped where the step or its reverse would outrun the collisions of hard spheres 5 Å across. Where the two bind by over about 90 kJ/mol, most of the precursor can be held as their complex, and reacts more slowly than this. It's the forward rate alone, in the high-pressure limit, so a small molecule at a reactor's pressure can be far slower, and a surface far faster. The rates aren't checked against measurements, and an error of 10 kJ/mol changes one 8-fold at 300 °C. The methods share their entropies, whose error can be tenfold too, and isn't in the spread.", "200 °C": {"log10_of_the_rate_per_s": {"ωB97M-V": -2.4, "PBE0-D3(BJ)": -1.3, "r²SCAN-D4": -1.2, "ωB97M(2)": -2.6, "CCSD(T)": -2.3}, "spread_across_methods_in_powers_of_ten": 1.4, "in_ωB97M-V": {"set_by": "the saddle", "ΔH_kJ_per_mol": 41, "log10_of_the_prefactor_of_exp(−ΔH/RT)_per_s": 2.1}}, "300 °C": {"log10_of_the_rate_per_s": {"ωB97M-V": -1.5, "PBE0-D3(BJ)": -0.7, "r²SCAN-D4": -0.6, "ωB97M(2)": -1.7, "CCSD(T)": -1.5}, "spread_across_methods_in_powers_of_ten": 1.1, "in_ωB97M-V": {"set_by": "the saddle", "ΔH_kJ_per_mol": 41, "log10_of_the_prefactor_of_exp(−ΔH/RT)_per_s": 2.2}}, "400 °C": {"log10_of_the_rate_per_s": {"ωB97M-V": -0.9, "PBE0-D3(BJ)": -0.2, "r²SCAN-D4": -0.1, "ωB97M(2)": -1.1, "CCSD(T)": -0.9}, "spread_across_methods_in_powers_of_ten": 1.0, "in_ωB97M-V": {"set_by": "the saddle", "ΔH_kJ_per_mol": 42, "log10_of_the_prefactor_of_exp(−ΔH/RT)_per_s": 2.3}}}, "species": [{"species": "TaEt5", "name": "pentaethyltantalum", "formula": "C10H25Ta", "spin": "singlet", "starts_relaxed": {"by the learned potential": 40, "by DFT, until clearly higher": 2}, "in_PBE0-D3(BJ)": {"bonds_to_the_centre": [{"ligand": "Et", "count": 5, "distances_Å": {"Ta–C": 2.173}, "bond_order": 0.86, "relaxed_force_constant_N_per_m": 184, "ligand's_intrinsic_charge_e": -0.29}], "angles_degrees": {"C–Ta–C": [81, 82, 84, 101, 106, 110, 125, 134, 143]}, "centre's_charge_e": {"intrinsic": 1.39, "Bader": 2.27}, "dipole_moment_D": 1.92, "highest_filled_level_eV": -6.55, "orbital_gap_eV": 5.48, "zero_point_energy_kJ_per_mol": 844.4, "entropy_at_298_K_J_per_mol_K": 566, "strongest_harmonic_infrared_bands_[cm⁻¹,km/mol]": [[421, 49], [3029, 186], [3078, 84], [3090, 78], [3118, 48]], "atoms_Å": "Ta 0.000 0.000 0.000; C 0.479 0.762 3.103; C 0.451 1.301 1.680; H -0.499 0.384 3.403; H 0.770 1.527 3.829; H 1.185 -0.065 3.209; H -0.340 2.066 1.598; H 1.388 1.827 1.457; C 0.210 -2.042 -1.832; C 0.095 -2.156 -0.318; H -0.630 -2.497 -2.357; H 1.139 -2.452 -2.229; H 0.212 -0.982 -2.184; H 0.967 -2.621 0.138; H -0.787 -2.718 -0.017; C 3.010 -0.732 1.053; C 2.158 -0.228 -0.096; H 2.964 -0.055 1.908; H 4.064 -0.835 0.779; H 2.673 -1.713 1.400; H 2.457 0.802 -0.358; H 2.358 -0.820 -0.999; C -0.968 1.231 -2.942; C -0.529 1.463 -1.506; H -0.172 0.769 -3.531; H -1.834 0.565 -2.997; H -1.245 2.159 -3.450; H -1.315 2.017 -0.962; H 0.343 2.136 -1.481; C -2.530 -0.745 -0.055; C -1.730 -0.481 1.207; H -1.938 -0.572 -0.996; H -2.865 -1.777 -0.153; H -3.379 -0.071 -0.178; H -2.111 0.376 1.762; H -1.665 -1.340 1.871"}}, {"species": "NH3", "name": "ammonia", "formula": "H3N", "smiles": "N", "spin": "singlet"}, {"species": "TaEt4(NH2)", "name": "amidotetraethyltantalum", "formula": "C8H22NTa", "spin": "singlet", "starts_relaxed": {"by the learned potential": 44, "by DFT, until clearly higher": 3}, "in_PBE0-D3(BJ)": {"bonds_to_the_centre": [{"ligand": "Et", "count": 2, "distances_Å": {"Ta–C": 2.186}, "bond_order": 0.89, "relaxed_force_constant_N_per_m": 172, "ligand's_intrinsic_charge_e": -0.27}, {"ligand": "Et", "count": 2, "distances_Å": {"Ta–C": 2.145}, "bond_order": 0.89, "relaxed_force_constant_N_per_m": 217, "ligand's_intrinsic_charge_e": -0.31}, {"ligand": "NH2", "count": 1, "distances_Å": {"Ta–N": 1.992}, "bond_order": 1.07, "relaxed_force_constant_N_per_m": 297, "ligand's_intrinsic_charge_e": -0.28}], "angles_degrees": {"C–Ta–C": [81, 88, 101, 115, 117, 127], "C–Ta–N": [79, 91, 103, 154]}, "centre's_charge_e": {"intrinsic": 1.52, "Bader": 2.4}, "dipole_moment_D": 1.52, "highest_filled_level_eV": -6.54, "orbital_gap_eV": 5.49, "zero_point_energy_kJ_per_mol": 739.7, "entropy_at_298_K_J_per_mol_K": 557, "strongest_harmonic_infrared_bands_[cm⁻¹,km/mol]": [[553, 97], [579, 69], [3026, 178], [3080, 71], [3109, 103]], "atoms_Å": "Ta 0.000 0.000 0.000; C -2.580 -1.261 1.238; C -1.485 -0.263 1.582; H -3.347 -1.322 2.017; H -3.093 -0.992 0.309; H -2.178 -2.267 1.101; H -0.949 -0.587 2.481; H -1.923 0.711 1.825; C 1.699 1.668 1.915; C 1.770 1.106 0.495; H 1.546 0.879 2.657; H 0.873 2.375 2.022; H 2.617 2.193 2.197; H 1.918 1.913 -0.232; H 2.632 0.434 0.389; C 0.763 -2.438 2.112; C 0.554 -2.010 0.671; H 1.317 -1.691 2.688; H -0.195 -2.582 2.618; H 1.313 -3.380 2.196; H 1.536 -1.978 0.152; H -0.018 -2.770 0.125; C -1.344 -1.480 -2.446; C -0.067 -0.785 -2.001; H -1.288 -1.840 -3.478; H -1.565 -2.344 -1.815; H -2.200 -0.804 -2.378; H 0.143 0.084 -2.645; H 0.799 -1.453 -2.111; N -1.309 1.425 -0.473; H -1.161 1.960 -1.322; H -2.234 1.621 -0.123"}}, {"species": "C2H6", "name": "ethane", "formula": "C2H6", "smiles": "CC", "spin": "singlet"}], "run_times": ["search over shapes, conformers and spins, with the learned potential OrbMol-v2, 4 runs (4 to 36 atoms): 11 to 625 s each on 4 vCPUs (AMD EPYC, Intel Xeon).", "PBE0-D3(BJ) relaxations and vibrations, in the DFT code, 2 runs (32 to 36 atoms): 553 to 717 s each on 16 vCPUs (AMD EPYC).", "single points in four functionals, with PBE0's charges and bond orders, in the DFT code, 3 runs (32 to 40 atoms): 176 to 280 s each on 16 vCPUs (AMD EPYC).", "PBE0-D3(BJ) relaxations and vibrations, in the DFT code, 2 runs (4 to 8 atoms): 7 to 12 s each on 4 vCPUs (AMD EPYC).", "single points in four functionals, with PBE0's charges and bond orders, in the DFT code, 2 runs (4 to 8 atoms): 15 to 19 s each on 4 vCPUs (AMD EPYC).", "PBE0 single points without and with spin–orbit coupling, in the DFT code, 3 runs (32 to 40 atoms): 14 to 36 s each on 16 vCPUs (AMD EPYC).", "CCSD(T) in a triple-zeta basis, and MP2 in a quadruple-zeta one, in the DFT code, 2 runs (36 to 40 atoms): 100 to 119 s each on one H200.", "PBE0 single points without and with spin–orbit coupling, in the DFT code, 2 runs (4 to 8 atoms): 3 to 5 s each on 4 vCPUs (AMD EPYC).", "CCSD(T) in a triple-zeta basis, and MP2 in a quadruple-zeta one, in the DFT code, 2 runs (4 to 8 atoms): 3 to 8 s each on 4 vCPUs (AMD EPYC).", "CCSD(T) in a triple-zeta basis, and MP2 in a quadruple-zeta one, in the DFT code (32 atoms): 67 s on one H100.", "search for the saddle point, with the learned potential OrbMol-v2 (40 atoms): 1,079 s on 4 vCPUs (Intel Xeon).", "PBE0-D3(BJ) saddle search and vibrations, in the DFT code (40 atoms): 442 s on 16 vCPUs (AMD EPYC)."]}